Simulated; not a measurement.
{"formula": "URu2Si2", "space_group": "I4/mmm", "property": "a calculation that gave no result", "of": "the optical frequencies, with the atoms that move in each", "method": {"name": "lattice dynamics at Γ, starting from the crystal as relaxed in optB88-vdW", "program": "VASP 6.6.1", "in_general": "The harmonic frequencies at the zone centre of the primitive cell are calculated in the ground state's own method and magnetic order, for a metal or an insulator. They leave out the longitudinal shift, anharmonicity and the rest of the zone, so they can't show that a crystal is stable. Against 15 or more crystals' measurements, r²SCAN's and HSE06's highest frequency was typically 2 or 3% off, more if soft. Our DFT code gives the force constants, or VASP the forces on displaced atoms, from which our own scripts take them. The scripts impose the crystal's symmetry and the acoustic sum rule, and find the modes."}, "notes": ["Its times may leave out other runs that it had begun."], "structure": {"cell": {"a": 4.167, "c": 9.558}, "sites": [["U", "2a", 0, 0, 0], ["Ru", "4d", 0, 0.5, 0.25], ["Si", "4e", 0, 0, 0.3731]], "relaxed_in": "optB88-vdW", "starting_structure": "a measured one from the Crystallography Open Database"}, "notes_on_the_results": {"notes": ["The electrons settled in another magnetic state."]}, "run_times": {"this_calculation": ["VASP, optB88-vdW forces in one displaced cell for Γ phonons (10 atoms, 576 k-points, spin-polarised): 20 min on 16 vCPUs (AMD EPYC)."]}}